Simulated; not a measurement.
{"formula": "MgAl2Te4", "space_group": "I-4", "property": "infrared spectrum", "method": {"name": "r²SCAN+rVV10, from the harmonic vibrations at Γ and the Born charges, with the response to a field in r²SCAN", "program": "dft", "known_error": "In our tests of r²SCAN on 200 measured infrared and Raman lines of 41 crystals, half of the frequencies were within 1.6% and nine in ten within 7%, soft ones worst, but no intensity was compared with a measurement."}, "notes": ["By symmetry, the optical modes are 3A, seen in Raman spectra alone; and 5B + 5E, seen in both Raman and infrared spectra.", "Only a few kinds of bond are examined in naming a mode's motion, so it may also stretch others.", "The lines are at their harmonic, transverse frequencies. Stability away from Γ wasn't calculated. Intensities are areas, averaged over directions and for a mole of the formula as it's written. A relative one has the largest as 100, and is null where symmetry forbids the line. Brackets give the direction of the field that is absorbed. Only the main shares of the kinetic energy are given.", "The values leave out spin–orbit coupling.", "The remaining notes are on the crystal's structure and ground state.", "The gap in r²SCAN+rVV10 is typically 20 to 30% too narrow, by our tests.", "With spin–orbit coupling a gap in r²SCAN+rVV10 is usually too narrow, so it needn't be nearer the real one than the gap without."], "caution": "The crystal's structure or ground state is in some doubt; see the notes after the results.", "structure": {"cell": {"a": 6.194, "c": 11.756}, "sites": [["Mg", "2a", 0, 0, 0], ["Al", "2b", 0, 0, 0.5], ["Al", "2c", 0, 0.5, 0.25], ["Te", "8g", 0.23, 0.2462, 0.6359]], "relaxed_in": "r²SCAN+rVV10", "starting_structure": "a calculated one, made by putting other elements into a structure from the Materials Project or the Crystallography Open Database and relaxing it with the learned potential PET-OMat"}, "values": {"infrared_active_lines": 10, "strongest_line_cm-1": 290, "its_intensity_km_per_mol": 562, "total_intensity_km_per_mol": 2046, "highest_polar_longitudinal_frequency_cm-1": 345, "lines": [{"frequency_cm-1": 61, "symmetry": "E (⊥ c)", "relative_intensity": 1, "raman_active": true, "kinetic_energy": "Te 90%"}, {"frequency_cm-1": 86, "symmetry": "B (∥ c)", "relative_intensity": 0, "raman_active": true, "kinetic_energy": "Te 80%"}, {"frequency_cm-1": 89, "symmetry": "E (⊥ c)", "relative_intensity": 0, "raman_active": true, "kinetic_energy": "Te 87%"}, {"frequency_cm-1": 96, "symmetry": "B (∥ c)", "relative_intensity": 1, "raman_active": true, "kinetic_energy": "Te 91%"}, {"frequency_cm-1": 98, "symmetry": "A", "relative_intensity": null, "raman_active": true, "kinetic_energy": "Te 100%"}, {"frequency_cm-1": 128, "symmetry": "A", "relative_intensity": null, "raman_active": true, "kinetic_energy": "Te 100%"}, {"frequency_cm-1": 146, "symmetry": "A", "relative_intensity": null, "raman_active": true, "kinetic_energy": "Te 100%"}, {"frequency_cm-1": 241, "symmetry": "E (⊥ c)", "relative_intensity": 73, "raman_active": true, "kinetic_energy": "Mg 85%", "motion": "stretches Mg–Te"}, {"frequency_cm-1": 245, "symmetry": "B (∥ c)", "relative_intensity": 38, "raman_active": true, "kinetic_energy": "Mg 71%, Te 20%", "motion": "stretches Mg–Te"}, {"frequency_cm-1": 269, "symmetry": "B (∥ c)", "relative_intensity": 61, "raman_active": true, "kinetic_energy": "Al 78%, Te 16%", "motion": "stretches Al–Te"}, {"frequency_cm-1": 290, "symmetry": "E (⊥ c)", "relative_intensity": 100, "raman_active": true, "kinetic_energy": "Al 85%", "motion": "stretches Al–Te"}, {"frequency_cm-1": 323, "symmetry": "E (⊥ c)", "relative_intensity": 65, "raman_active": true, "kinetic_energy": "Al 90%", "motion": "stretches Al–Te"}, {"frequency_cm-1": 333, "symmetry": "B (∥ c)", "relative_intensity": 25, "raman_active": true, "kinetic_energy": "Al 87%", "motion": "stretches Al–Te"}]}, "ground_state": {"method": "r²SCAN+rVV10", "program": "dft", "energy_above_hull_meV_per_atom": 0, "magnetic_order": "none"}, "notes_on_the_results": {"notes": ["The Born charges, as means over directions and each element's atoms, are 2.00 for Mg, 2.38 for Al and −1.69 for Te. A line's dipole needn't follow from the mean Born charges, since their principal values run from −2.25 to −0.95 for Te.", "The remaining notes are on the crystal's structure and ground state.", "Learned potentials relaxed some other structures of this formula and put them higher, and DFT didn't calculate them, so one may still be lower."]}, "run_times": {"this_property": ["r²SCAN+rVV10 finite-difference Γ-point phonons with their ground state (7 atoms, 75 k-points): 34 s on 16 vCPUs (AMD EPYC).", "r²SCAN DFPT permittivity and Born charges with their ground state (7 atoms, 75 k-points, further k-points of its own for the field's response): 19 s on 16 vCPUs (AMD EPYC).", "Together these used 14 vCPU-minutes."]}}